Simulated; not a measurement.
{"formula": "Ti2AlSn", "space_group": "P4/mmm", "property": "optical response and colour of a metal", "method": {"name": "r²SCAN", "program": "dft", "known_error": "In our tests on 21 metals, its reflectance near 633 nm missed the measured one by 4 percentage points in the median, but by 19 to 28 in copper, TiN and AuAl₂, and in an earlier test by 38 in VN."}, "notes": ["The spectrum is that of independent particles, without local fields or spin–orbit coupling. The free electrons' damping isn't calculated, but taken as 0.1 eV. The transitions between bands are smeared by 0.1 eV, and their lifetimes, which would smooth peaks and dips, are left out.", "A reflectance is a flat surface's at normal incidence, and the colour is that of its mirror reflection in daylight. They and ε are means over polarisations. The film is free-standing and has that mean ε, and the sunlight is AM1.5G. The sphere is far smaller than the wavelength, and a value for a range is a mean over photon energy.", "These are the figures of the magnetic order that is given, and can change much with that order. The plasma energy and colour can be far off if the moments are false.", "The lowest plasmon is taken as the first energy at which ε₁ rises through zero with an ε₂ under 2, or under 5 if that zero is sharp. The strongest peak of energy loss can lie far higher. Over 8 eV ε₁ often grazes zero, so the plasmon can be many eV wide, and another zero could have counted. Its energy hasn't been tested against measurement."], "caution": "The crystal's structure or ground state is in some doubt; see the notes after the results.", "values": {"unscreened_plasma_energy_of_free_electrons_eV": 4.09, "least_unscreened_plasma_energy_over_polarisations_eV": 3.58, "polarisation_of_plasmon_and_onset": "across c", "lowest_plasmon_eV": 16.34, "interband_onset_eV": null, "reflectance_percent": {"450 nm": 44, "550 nm": 44, "633 nm": 47, "650 nm": 47}, "permittivity_at_633_nm": {"ε1": 1.3, "ε2": 14}, "interband_ε2": {"0.5 eV": 76, "0.75 eV": 43, "1 eV": 28, "1.25 eV": 23, "1.5 eV": 18, "2 eV": 14, "3 eV": 12, "5 eV": 13}, "colour_CIELAB": {"L*": 73, "a*": 1, "b*": 1, "C*": 2}, "sunlight_absorbed_by_an_opaque_piece_percent": 45, "daylight_through_a_10_nm_film_percent": 31, "width_of_hyperbolic_range_eV": 0.0, "absorption_of_a_small_sphere_in_water_um2_per_um3": {"400 to 700 nm": 16, "700 to 1350 nm": 6.9}, "mean_interband_ε2_from_800_to_2500_nm": 35}, "structure": {"cell": {"a": 4.098, "c": 4.166}, "sites": [["Ti", "2e", 0, 0.5, 0.5], ["Al", "1a", 0, 0, 0], ["Sn", "1c", 0.5, 0.5, 0]], "relaxed_in": "r²SCAN", "starting_structure": "a calculated one from the Alexandria database"}, "ground_state": {"method": "r²SCAN", "program": "dft", "energy_above_hull_meV_per_atom": 75, "magnetic_order": "antiferromagnetic", "kind_of_order_is_decided_in_this_method": false}, "notes_on_the_results": {"notes": ["The free electrons' plasma energy is 4.09 eV (4.3 across c and 3.6 along c). The plasmon is given for light polarised across c, where the crystal conducts best. That polarisation's ε₁ first rises through zero at 1.88 eV, but with an ε₂ of 15 that is too damped to count as a plasmon. The lowest zero that is sharp, or has little loss, is the plasmon at 16.34 eV.", "Up to 8 eV, the mean ε₂ of the transitions between bands has a local peak of 16 at 5.5 eV. For light polarised across c, the ε₂ of the transitions between bands is already over 1 at 0.3 eV, the lowest energy that is looked at, so no onset is given. A clear window, in which it stays under 1 just above the plasmon, is looked for only where the plasmon lies under 5 eV.", "At 633 nm, depending on the polarisation, it reflects 47% across c and 45% along c, a contrast of 2 points.", "The absorption of a small sphere of it in water has no strong, clear peak between 0.5 and 5 eV, but rises to 37 μm² per μm³ by 5 eV. The sphere's plasmon needs ε₁ near −3.5 and a small ε₂.", "From 5.38 eV to 6.02 eV, ε₁ is negative for one polarisation and positive for another, and that is the widest of several such stretches. But to count as hyperbolic it has to be larger in size than ε₂ in both, and no such range is 0.05 eV wide. Within that stretch it comes nearest at 5.58 eV, where ε is −5.4 + 19i across c and 2.9 + 11i along c.", "The remaining notes are on the crystal's structure and ground state.", "The magnetic order is undecided, since the lowest states are too close to rank with confidence. Only some starts reach its moments, and DFT often gives such a metal moments that the real one lacks, so this one's may not be real."]}, "run_times": {"this_property": ["r²SCAN single point with independent-particle optics (8 atoms, 1,568 k-points, 784-point k-mesh for the optics, 105 bands, k·p interpolation between the k-points, spin-polarised): 44 s on 16 vCPUs (Intel Xeon)."]}}